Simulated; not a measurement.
{"material": "amorphous SiO₂/largely crystalline HfO₂ with an oxide layer of 50% Al and 50% Sn", "family": "dipole layers between amorphous silica and largely crystalline hafnia", "design": {"dopant": "Al", "codopant": "Sn", "share": 50}, "added_cations_1e14_per_cm2": {"Al": 3.63, "Sn": 3.63}, "method": "Learned potentials made this structure. NEP89 quenched the two films, and PET-MAD relaxed them, and then, with every mass set to 25 u, melted the middle of the stack at 5000 K, held it at 3200 K for 4.5 ps, cooled it to 1400 K in 9 ps and then to 100 K, and relaxed it. r²SCAN at 500 eV (PAW, Γ point, dipole correction) then relaxed it for up to 12 steps, towards 0.12 eV/Å. Atoms tagged 0 stayed where the potentials put them, and those tagged 2 moved as one body. The undoped stacks' and crystalline oxides' values were calculated beforehand in the DFT code, with the same PAW files. A threshold shift is the vacuum step of a blank, which is the same stack with a layer of HfO₂, less this stack's.", "check_against_measurements": "This method missed its check: for six elements, differences between mean shifts were 0.32 V off, where 0.25 was allowed and predicting no change gives 0.44. That supports a large change's direction, and not its size. The other quantities are unchecked. Measured with Al alone, in other stacks: +40 mV for each 10¹⁴/cm² (Suarez-Segovia et al., IEEE Electron Device Letters), and +0.12 V for 0.56 nm of its oxide (Zheng et al., IEEE Transactions on Electron Devices, 2022). No measured shift was compared for Sn.", "limits": "There is no silicon channel, gate metal or fixed charge, and the layer was put at the interface by hand. The potentials have no explicit long-range electrostatics. PET-MAD's energies favour large dipoles more than r²SCAN's do, so it probably exaggerates differences between layers. The slab's free faces can set its gap. The melt's height is fixed by an assumed volume for each oxide, which the added thickness mostly repeats.", "note": "This is one small glass. Its step scatters from glass to glass by 0.6 to 1.2 V, depending on the layer, so only the mean of many is a prediction. A state's shares are as the DFT code divides it among the atoms, and another division would give other shares.", "zero_of_the_shifts": "The blank only adds HfO₂ to HfO₂, which should shift nothing, yet its vacuum step lies 0.26 ± 0.05 V from that of the stack with no layer, for an unknown cause. So the zero of these shifts is unsure by about that much, and those from the blank were mostly more negative than the measured ones.", "threshold_shift_of_all_cells_V": {"mean": 0.034, "standard_error": 0.079, "cells": 118, "mean_from_the_stack_with_no_layer": 0.298}, "r2SCAN": {"vacuum_step_hafnia_less_silica_eV": 0.349, "slab_gap_eV": 0.748, "highest_filled_state_shares": {"O": 0.96, "Si": 0.0, "Hf": 0.04, "Sn": 0.0, "Al": 0.0}, "lowest_empty_state_shares": {"O": 0.51, "Si": 0.03, "Hf": 0.0, "Sn": 0.44, "Al": 0.01}, "threshold_shift_V": -1.404, "largest_force_left_eV_per_angstrom": 0.234, "dopants": {"Al": {"effective_coordination_number": 3.87, "oxygen_bond_angstrom": 1.815, "share_of_its_oxygens_on_Si": 0.38, "share_of_its_oxygens_on_Hf": 0.38}, "Sn": {"effective_coordination_number": 4.32, "oxygen_bond_angstrom": 2.001, "share_of_its_oxygens_on_Si": 0.47, "share_of_its_oxygens_on_Hf": 0.47}}, "Si_O_Si_bridges": 40, "oxygens_on_one_Si": 16, "O_O_bonds": 0}, "structure_from_the_learned_potentials": {"cell_angstrom": [10.5, 10.5, 29.0], "elements": "O Si O O O Si Si Si Si O O Si O O Si O O Si O O O Si O O O O O Si Si Si O O O O O Si O Si O Si O O O Si Si O O O Si Si O O Si O Si O O O O O O Si O O Si O O O O O O Si Hf O O Hf O Hf O Hf O O Hf O Hf O O O O O Hf Hf Hf O O Hf O O O Hf O Hf O Hf O O O O Hf Hf Hf Hf O Hf O O O Hf O O O O O Hf O Hf O O O O Hf O O O O Hf O O O O O Hf O O O O O Sn O O O O Al O O O O Sn Sn Al O Al Al Sn O O", "tags": "0001011010000111101011011110001101000101110000011001111010000110010101112222112111222211111122212211222211112211122221122121221111122111212222111111111111111111111111", "positions_angstrom": [[9.705, 2.914, 5.327], [5.353, 4.503, 6.738], [2.316, 9.972, 5.852], [6.176, 3.622, 10.591], [0.91, 6.389, 7.668], [7.756, 6.491, 16.349], [5.827, 0.088, 11.612], [0.956, 6.766, 6.068], [9.133, 7.117, 11.983], [6.154, 0.969, 7.933], [7.594, 1.298, 5.765], [10.492, 2.656, 8.477], [0.578, 3.699, 7.382], [7.495, 8.812, 9.851], [4.845, 2.738, 10.884], [1.534, 7.368, 9.985], [1.573, 10.262, 10.699], [9.18, 1.547, 6.104], [5.251, 10.145, 10.155], [6.654, 5.392, 6.358], [1.28, 3.401, 11.614], [1.248, 0.397, 12.262], [1.204, 1.643, 8.855], [0.865, 9.616, 13.192], [3.115, 5.426, 15.573], [5.208, 1.588, 12.007], [9.304, 3.706, 12.451], [7.882, 5.614, 7.364], [3.874, 9.891, 6.388], [2.011, 6.292, 8.853], [8.307, 6.116, 12.88], [6.393, 6.282, 9.992], [5.508, 2.968, 6.221], [2.209, 5.577, 12.61], [10.183, 0.298, 5.754], [0.75, 9.684, 6.317], [4.953, 0.424, 5.686], [7.668, 7.243, 9.6], [9.308, 1.839, 7.702], [2.38, 4.503, 11.378], [9.644, 10.348, 9.879], [3.803, 3.75, 11.551], [0.666, 5.363, 5.245], [6.073, 1.426, 6.368], [3.725, 6.947, 6.551], [9.153, 5.271, 6.519], [5.13, 4.514, 8.359], [2.292, 4.977, 9.797], [10.256, 2.9, 11.504], [10.303, 4.247, 6.061], [4.221, 5.457, 6.093], [9.872, 3.106, 9.907], [0.697, 0.088, 9.335], [8.808, 8.747, 12.04], [6.325, 4.738, 9.456], [3.804, 10.355, 7.952], [7.671, 7.858, 17.314], [2.442, 7.147, 5.615], [4.506, 8.368, 6.314], [0.769, 9.697, 7.95], [0.193, 8.203, 5.851], [8.442, 9.753, 10.795], [7.427, 0.356, 11.421], [7.91, 7.113, 8.014], [4.909, 0.551, 8.902], [0.122, 7.161, 12.682], [7.689, 4.542, 8.585], [4.354, 1.957, 9.554], [3.37, 6.848, 8.147], [5.277, 9.48, 12.574], [8.991, 6.744, 10.406], [3.802, 9.646, 16.489], [0.952, 6.633, 23.316], [0.943, 2.631, 21.748], [0.951, 5.156, 21.932], [4.45, 1.379, 23.329], [8.095, 10.189, 18.288], [1.031, 9.5, 19.209], [2.701, 5.482, 23.748], [8.947, 1.575, 18.006], [7.938, 1.382, 16.326], [1.385, 7.335, 15.072], [6.199, 4.042, 22.222], [6.201, 0.231, 23.755], [0.948, 1.376, 23.328], [7.947, 10.41, 21.934], [5.074, 1.287, 19.326], [2.673, 10.305, 17.477], [2.744, 9.735, 20.15], [5.027, 3.655, 14.412], [3.975, 1.707, 14.171], [4.609, 9.928, 19.26], [7.95, 6.632, 23.319], [4.446, 7.88, 21.741], [0.95, 10.411, 21.927], [8.012, 4.956, 19.382], [2.698, 2.673, 23.703], [7.945, 2.632, 21.743], [0.354, 0.68, 18.319], [0.681, 5.904, 19.632], [6.202, 7.922, 23.696], [7.949, 1.381, 23.327], [4.45, 10.407, 21.94], [2.7, 4.04, 22.227], [5.838, 1.155, 14.727], [6.573, 8.719, 14.991], [9.282, 6.72, 19.512], [6.698, 6.615, 19.529], [6.199, 9.294, 22.224], [9.699, 9.297, 22.213], [7.468, 9.82, 16.309], [2.839, 6.566, 17.358], [5.7, 3.144, 17.077], [4.45, 6.627, 23.324], [2.693, 7.925, 23.694], [9.692, 2.676, 23.705], [7.945, 7.882, 21.734], [1.742, 1.896, 17.31], [2.628, 5.68, 20.151], [9.701, 5.487, 23.746], [4.449, 5.156, 21.933], [8.55, 5.31, 17.324], [9.7, 7.927, 23.684], [4.66, 6.282, 19.861], [4.446, 2.628, 21.743], [2.698, 9.293, 22.219], [2.83, 2.811, 18.562], [0.21, 4.824, 14.824], [9.862, 4.384, 20.1], [6.227, 9.196, 20.119], [7.979, 8.307, 19.375], [9.701, 0.232, 23.744], [6.2, 5.481, 23.747], [4.037, 7.798, 18.768], [4.635, 6.601, 13.694], [4.825, 3.136, 18.748], [2.695, 0.23, 23.747], [5.963, 4.307, 20.056], [7.949, 5.159, 21.931], [0.952, 7.881, 21.73], [6.196, 2.673, 23.698], [9.698, 4.044, 22.228], [1.315, 7.704, 18.46], [9.763, 9.231, 20.094], [6.317, 5.914, 15.868], [8.217, 3.932, 15.035], [5.227, 9.932, 17.251], [10.273, 8.294, 14.501], [3.787, 10.125, 14.914], [10.415, 2.883, 17.064], [2.57, 1.129, 12.815], [10.436, 1.342, 11.999], [10.163, 4.603, 16.579], [3.728, 8.041, 16.188], [9.298, 9.624, 15.515], [2.722, 2.067, 15.624], [4.197, 5.292, 18.156], [4.858, 8.439, 14.175], [6.694, 2.798, 15.429], [4.855, 5.366, 14.944], [7.986, 3.002, 18.817], [1.738, 5.719, 14.423], [9.092, 4.796, 13.801], [2.099, 7.856, 11.878], [8.952, 6.778, 15.27], [0.972, 5.334, 17.666]]}, "structure_after_r2SCAN": {"cell_angstrom": [10.5, 10.5, 29.0], "elements": "O Si O O O Si Si Si Si O O Si O O Si O O Si O O O Si O O O O O Si Si Si O O O O O Si O Si O Si O O O Si Si O O O Si Si O O Si O Si O O O O O O Si O O Si O O O O O O Si Hf O O Hf O Hf O Hf O O Hf O Hf O O O O O Hf Hf Hf O O Hf O O O Hf O Hf O Hf O O O O Hf Hf Hf Hf O Hf O O O Hf O O O O O Hf O Hf O O O O Hf O O O O Hf O O O O O Hf O O O O O Sn O O O O Al O O O O Sn Sn Al O Al Al Sn O O", "tags": "0001011010000111101011011110001101000101110000011001111010000110010101112222112111222211111122212211222211112211122221122121221111122111212222111111111111111111111111", "positions_angstrom": [[9.705, 2.914, 5.327], [5.353, 4.503, 6.738], [2.316, 9.972, 5.852], [6.248, 3.593, 10.56], [0.91, 6.389, 7.668], [8.036, 6.556, 16.204], [5.944, 0.008, 11.572], [0.956, 6.766, 6.068], [8.977, 6.953, 11.951], [6.154, 0.969, 7.933], [7.594, 1.298, 5.765], [10.492, 2.656, 8.477], [0.578, 3.699, 7.382], [7.574, 8.8, 9.86], [4.948, 2.689, 10.874], [1.642, 7.376, 10.066], [1.91, 10.301, 10.454], [9.18, 1.547, 6.104], [5.366, 10.138, 10.104], [6.654, 5.392, 6.358], [1.347, 3.545, 11.7], [1.621, 0.37, 11.994], [1.204, 1.643, 8.855], [1.194, 9.389, 12.678], [3.446, 5.427, 15.456], [5.378, 1.54, 11.966], [9.404, 3.531, 12.506], [7.882, 5.614, 7.364], [3.874, 9.891, 6.388], [2.011, 6.292, 8.853], [8.211, 5.908, 12.834], [6.342, 6.29, 9.969], [5.508, 2.968, 6.221], [2.485, 5.703, 12.414], [10.183, 0.298, 5.754], [0.75, 9.684, 6.317], [4.953, 0.424, 5.686], [7.627, 7.23, 9.578], [9.308, 1.839, 7.702], [2.513, 4.492, 11.266], [9.816, 10.238, 10.0], [3.89, 3.71, 11.507], [0.666, 5.363, 5.245], [6.073, 1.426, 6.368], [3.725, 6.947, 6.551], [9.153, 5.271, 6.519], [5.13, 4.514, 8.359], [2.306, 4.94, 9.71], [10.405, 2.851, 11.515], [10.303, 4.247, 6.061], [4.221, 5.457, 6.093], [9.96, 3.111, 9.94], [0.793, 0.085, 9.301], [8.84, 8.608, 12.071], [6.326, 4.736, 9.447], [3.804, 10.355, 7.952], [8.002, 7.972, 17.044], [2.442, 7.147, 5.615], [4.506, 8.368, 6.314], [0.769, 9.697, 7.95], [0.193, 8.203, 5.851], [8.549, 9.669, 10.836], [7.554, 0.277, 11.464], [7.91, 7.113, 8.014], [4.909, 0.551, 8.902], [-0.002, 6.867, 12.547], [7.689, 4.542, 8.585], [4.356, 1.937, 9.575], [3.37, 6.848, 8.147], [5.318, 9.362, 12.451], [8.92, 6.644, 10.369], [4.142, 9.645, 16.32], [1.398, 6.791, 23.04], [1.39, 2.788, 21.472], [1.398, 5.314, 21.656], [4.896, 1.537, 23.052], [8.474, 10.266, 17.986], [1.448, 9.601, 19.003], [3.148, 5.64, 23.472], [9.368, 1.639, 17.788], [8.387, 1.433, 16.076], [1.765, 7.432, 14.221], [6.646, 4.2, 21.946], [6.648, 0.388, 23.478], [1.395, 1.534, 23.052], [8.394, 10.567, 21.658], [5.495, 1.347, 18.977], [3.081, 10.399, 17.285], [3.179, 9.842, 19.895], [5.427, 3.625, 14.219], [4.354, 1.624, 14.063], [5.026, 9.995, 19.05], [8.397, 6.79, 23.042], [4.893, 8.037, 21.464], [1.396, 10.569, 21.65], [8.419, 5.034, 19.205], [3.145, 2.83, 23.426], [8.392, 2.79, 21.466], [0.776, 0.78, 18.112], [1.026, 6.048, 19.404], [6.649, 8.08, 23.42], [8.396, 1.538, 23.05], [4.897, 10.565, 21.663], [3.146, 4.198, 21.95], [6.25, 1.094, 14.671], [7.08, 8.734, 14.648], [9.69, 6.857, 19.262], [7.138, 6.741, 19.273], [6.646, 9.452, 21.948], [10.145, 9.454, 21.936], [7.687, 9.972, 16.083], [3.276, 6.538, 17.385], [6.022, 3.21, 16.847], [4.897, 6.784, 23.047], [3.14, 8.083, 23.417], [10.139, 2.834, 23.428], [8.392, 8.04, 21.457], [2.15, 2.001, 17.139], [3.035, 5.949, 19.629], [10.147, 5.645, 23.47], [4.896, 5.314, 21.657], [8.876, 5.445, 17.161], [10.147, 8.085, 23.407], [5.184, 6.426, 19.666], [4.893, 2.786, 21.467], [3.145, 9.451, 21.942], [3.243, 2.96, 18.347], [0.532, 4.89, 14.653], [10.293, 4.482, 19.825], [6.675, 9.325, 19.855], [8.406, 8.443, 19.138], [10.148, 0.39, 23.468], [6.647, 5.638, 23.47], [4.498, 7.907, 18.531], [4.876, 6.567, 13.532], [5.251, 3.227, 18.575], [3.142, 0.388, 23.471], [6.433, 4.419, 19.824], [8.396, 5.317, 21.655], [1.399, 8.039, 21.453], [6.643, 2.831, 23.421], [10.144, 4.202, 21.951], [1.712, 7.84, 18.193], [10.16, 9.381, 19.826], [6.613, 6.007, 15.656], [8.622, 3.988, 15.08], [5.628, 9.903, 16.98], [10.385, 8.205, 14.387], [4.149, 10.12, 14.755], [10.822, 2.947, 16.852], [2.863, 1.052, 12.698], [10.775, 1.295, 11.894], [10.443, 4.635, 16.416], [3.985, 8.04, 15.996], [9.669, 9.73, 15.244], [3.083, 2.142, 15.407], [4.774, 5.369, 17.967], [5.281, 8.337, 14.153], [7.083, 2.808, 15.283], [5.183, 5.32, 14.788], [8.408, 3.113, 18.506], [2.101, 5.661, 14.352], [9.33, 4.785, 13.73], [1.781, 7.593, 12.004], [9.241, 6.731, 15.059], [1.275, 5.466, 17.4]]}, "run_times": ["melt and quench of 2 cells with the learned potential PET-MAD, 64 runs (166 atoms): 2,218 to 4,771 s each on 4 vCPUs (AMD EPYC, Intel Xeon).", "r²SCAN relaxation, 128 runs (166 atoms): 93 to 1,556 s each on 16 vCPUs (AMD EPYC, Intel Xeon).", "HSE06 single point, 4 runs (166 atoms): 420 to 564 s each on 16 vCPUs (AMD EPYC)."]}